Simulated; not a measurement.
{"formula": "C8H8O4W", "space_group": "Aea2", "property": "relaxed structure and formation energy", "method": {"name": "r²SCAN+rVV10", "program": "dft", "known_error": "On molecular and organic crystals with hydrogen in our tests, none with a Hubbard U, it put 14 formation energies 0.1 eV per atom below their measured enthalpies, and made volumes 5% too small, on average. Its competing phases and elements may have used any of our builds. Put on one zero, their energies agreed within 0.13 meV per atom in nine of ten, but about one magnetic run in fifty ended in another state."}, "notes": ["The values with spin–orbit coupling rest on a further run, with no atom moved. All the others leave it out.", "The hull is built from a list of measured and predicted phases of these elements, in the same method. Most of those were relaxed by a learned potential and then loosely by DFT, which in a few left the potential's cell as it was.", "In our tests the cohesive energies of 22 transition metals missed by 0.4 eV per atom on average, and a compound carries its elements' errors in proportion.", "The formation energy leaves out zero-point energy, which matters with so much hydrogen.", "The cohesive energy is relative to free atoms, and not to free molecules.", "An organic compound can lie far above the hull and still keep, since its bonds change only over high barriers.", "The groups are judged by their atoms' distances, and leave out bonds to metals.", "A label such as H1 counts that element's sites, in the structure's order.", "The formation energy is relative to bcc W, H₂ molecules, graphite and O₂ molecules.", "Our list of phases has no other structure of this formula, so none was compared.", "In a crystal of molecules, the gap in r²SCAN+rVV10 was typically 35 to 45% narrower than by G₀W₀ in our tests."], "structure": {"cell": {"a": 12.229, "b": 6.192, "c": 12.34}, "sites": [["W", "4a", 0, 0, -0.0008], ["H", "8b", 0.0812, 0.0643, 0.4811], ["H", "8b", 0.1457, 0.227, 0.376], ["H", "8b", 0.1689, 0.2862, 0.6226], ["H", "8b", 0.2335, 0.4514, 0.5181], ["C", "8b", 0.0643, 0.1957, 0.1157], ["C", "8b", 0.0806, 0.1686, 0.8818], ["C", "8b", 0.117, 0.218, 0.4588], ["C", "8b", 0.1672, 0.3442, 0.5399], ["O", "8b", 0.1001, 0.3083, 0.1806], ["O", "8b", 0.1257, 0.2647, 0.816]], "relaxed_in": "r²SCAN+rVV10", "before_relaxation": {"source": "a measured one from the Crystallography Open Database", "space_group": "Aea2", "cell": {"a": 12.458, "b": 6.37, "c": 12.557}, "sites": [["W", "4a", 0, 0, 0], ["H", "8b", 0.087, 0.086, 0.4778], ["H", "8b", 0.133, 0.204, 0.3858], ["H", "8b", 0.172, 0.338, 0.6168], ["H", "8b", 0.222, 0.45, 0.5258], ["C", "8b", 0.0643, 0.193, 0.1122], ["C", "8b", 0.0787, 0.158, 0.8818], ["C", "8b", 0.1151, 0.2253, 0.4607], ["C", "8b", 0.1634, 0.3518, 0.5398], ["O", "8b", 0.0968, 0.2956, 0.1794], ["O", "8b", 0.126, 0.2567, 0.8209]]}}, "values": {"formation_energy_eV_per_atom": -0.315, "energy_above_hull_meV_per_atom": 374, "cohesive_energy_eV_per_atom": 5.08, "band_gap_eV": 3.4, "gap_is_direct": false, "least_direct_gap_eV": 3.41, "density_g_per_cm3": 2.5, "volume_Å3_per_atom": 11.12, "magnetic_order": "none", "formation_energy_with_spin_orbit_eV_per_atom": -0.312, "band_gap_with_spin_orbit_eV": 3.32, "least_direct_gap_with_spin_orbit_eV": 3.32, "covalent_groups_of_non_metals_per_formula_unit": {"C2H4": 2, "CO": 4}, "dimensions_of_bonding": 0, "is_polar": true, "nearest_neighbours_Å": {"H–C": 1.08, "C–O": 1.15, "W–C": 2.04}, "neighbours": {"W": "8 C (4 at 2.04, 2 at 2.31 and 2 at 2.32 Å)", "H1, H2, H3 and H4": "1 C at 1.08 Å", "C1 and C2": "1 O at 1.15 Å and 1 W at 2.04 Å (O–C–W 179 to 180°)", "C3 and C4": "2 H at 1.08 Å (115° apart), 1 C at 1.41 Å and 1 W at 2.31 to 2.32 Å (C–C–W 72°)", "O1 and O2": "1 C at 1.15 Å"}, "lowest_mixture_of_other_formulas": [{"formula": "CH4", "space_group": "I-43m", "share_of_atoms": 0.329, "formation_energy_eV_per_atom": -0.258, "structure_is_from": "the Materials Project"}, {"formula": "C", "share_of_atoms": 0.315}, {"formula": "W17O47", "space_group": "P2/m", "share_of_atoms": 0.179, "formation_energy_eV_per_atom": -2.324, "structure_is_from": "the Materials Project"}, {"formula": "H2O", "space_group": "R-3", "share_of_atoms": 0.176, "formation_energy_eV_per_atom": -1.067, "structure_is_from": "the Materials Project"}], "energy_above_that_mixture_meV_per_atom": 374}, "measured": ["Measured at 200 K: a = 12.458 Å, b = 6.370 Å and c = 12.557 Å (New Journal of Chemistry, 1999; COD 7051399). The relaxed volume is 6.2% smaller. In the measured cell, the relaxed fractional coordinates put every atom but H within 0.10 Å of its measured place, and every H within 0.35 Å. A measured place of H is often rough, above all where it was found with X-rays, which hardly see H and put it too near the atom that it is bonded to.", "Measured: volume 11.86 Å³/atom (200 K, diffraction)."], "notes_on_the_results": {"notes": ["DFT reaches this structure both by itself and after a learned potential has taken the relaxation's first steps. No distortion of lower symmetry was looked for, except any that an order of spins or orbitals brings, so the crystal may be unstable against one.", "Its volume ends 6% smaller than in the measured structure from which it began. The calculation leaves out thermal and zero-point expansion.", "The strongest bonds, judged by their lengths, form separate WH₈C₈O₄ groups, and the shortest contact between those is H–H at 2.14 Å. Between atoms other than H it is O–O at 3.26 Å.", "No moments survive from a start with parallel spins.", "The band gap is indirect, from the zone-boundary point k = (0, 0, 1) to Γ. The least direct gap lies at Γ. Here k is in the reciprocal axes of the conventional cell."]}, "run_times": {"relaxation_and_ground_state": ["The learned potential PET-MAD, first guess at the structure, which DFT may not use (42 atoms): 24 s on 4 vCPUs (AMD EPYC).", "r²SCAN+rVV10 single point, 2 runs (42 atoms, spin-polarised): 14 s (16 k-points) and 15 s (24 k-points) on 16 vCPUs (AMD EPYC).", "r²SCAN+rVV10 single point (42 atoms, 16 k-points): 14 s on 4 vCPUs (AMD EPYC).", "r²SCAN+rVV10 relaxation, 5 runs (42 atoms): from 8 s (16 k-points, 3 steps) to 22 s (16 k-points, 12 steps) on 16 vCPUs (AMD EPYC), summing to 72 s.", "r²SCAN+rVV10 single point with band energies, 2 runs (42 atoms, 24 k-points): 9 s (bands at 14 k-points) and 15 s (bands at 50 k-points) on 16 vCPUs (AMD EPYC).", "r²SCAN+rVV10+SOC single point with band energies (42 atoms, 16 k-points, bands at 9 k-points): 19 s on 16 vCPUs (AMD EPYC).", "Together these used 41 vCPU-minutes."]}}